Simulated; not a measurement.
{"material": "amorphous SiO₂/largely crystalline HfO₂ with an oxide layer of 50% Pr and 50% Zr", "family": "dipole layers between amorphous silica and largely crystalline hafnia", "design": {"dopant": "Zr", "codopant": "Pr", "share": 50}, "added_cations_1e14_per_cm2": {"Pr": 3.63, "Zr": 3.63}, "method": "Learned potentials made this structure. NEP89 quenched the two films, and PET-MAD relaxed them, and then, with every mass set to 25 u, melted the middle of the stack at 5000 K, held it at 3200 K for 4.5 ps, cooled it to 1400 K in 9 ps and then to 100 K, and relaxed it. r²SCAN in our DFT code at 500 eV (PAW, Γ point, dipole correction) then relaxed it for up to 12 steps, towards 0.12 eV/Å. Atoms tagged 0 stayed where the potentials put them, and those tagged 2 moved as one body. The undoped stacks' and crystalline oxides' values were calculated beforehand in our DFT code, with the same PAW files. A threshold shift is the vacuum step of a blank, which is the same stack with a layer of HfO₂, less this stack's. The learned potential is poor for open 4f shells, so it melted La in place of Pr, and only the DFT relaxation tells the two apart. There Pr is trivalent, with its 4f electrons held in the core, so their levels are left out of the gap.", "check_against_measurements": "This method missed its check: for six elements, differences between mean shifts were 0.32 V off, where 0.25 was allowed and predicting no change gives 0.44. That supports a large change's direction, and not its size. The other quantities are unchecked. No measured shift was compared for Pr. No measured shift was compared for Zr.", "limits": "There is no silicon channel, gate metal or fixed charge, and the layer was put at the interface by hand. The potentials have no explicit long-range electrostatics. PET-MAD's energies favour large dipoles more than r²SCAN's do, so it probably exaggerates differences between layers. The slab's free faces can set its gap. The melt's height is fixed by an assumed volume for each oxide, which the added thickness mostly repeats.", "note": "This is one small glass. Its step scatters from glass to glass by 0.6 to 1.2 V, depending on the layer, so only the mean of many is a prediction. A state's shares are as our DFT code divides it among the atoms, and another division would give other shares.", "caution": "Some of these results are doubtful; see the notes after them.", "zero_of_the_shifts": "The blank only adds HfO₂ to HfO₂, which should shift nothing, yet its vacuum step lies 0.26 ± 0.05 V from that of the stack with no layer, for an unknown cause. So the zero of these shifts is unsure by about that much, and those from the blank were mostly more negative than the measured ones.", "threshold_shift_of_all_cells_V": {"mean": -0.477, "standard_error": 0.066, "cells": 127, "mean_from_the_stack_with_no_layer": -0.214}, "r2SCAN": {"vacuum_step_hafnia_less_silica_eV": -0.196, "slab_gap_eV": 3.612, "highest_filled_state_shares": {"O": 0.95, "Si": 0.0, "Hf": 0.05, "Zr": 0.0, "Pr": 0.0}, "lowest_empty_state_shares": {"O": 0.46, "Si": 0.03, "Hf": 0.06, "Zr": 0.05, "Pr": 0.4}, "threshold_shift_V": -1.266, "largest_force_left_eV_per_angstrom": 0.193, "dopants": {"Pr": {"effective_coordination_number": 6.13, "oxygen_bond_angstrom": 2.478, "share_of_its_oxygens_on_Si": 0.52, "share_of_its_oxygens_on_Hf": 0.48}, "Zr": {"effective_coordination_number": 4.96, "oxygen_bond_angstrom": 2.052, "share_of_its_oxygens_on_Si": 0.41, "share_of_its_oxygens_on_Hf": 0.41}}, "Si_O_Si_bridges": 41, "oxygens_on_one_Si": 14, "O_O_bonds": 0}, "structure_from_the_learned_potentials": {"cell_angstrom": [10.5, 10.5, 29.0], "elements": "O Si O O O O O O O O O O O Si Si Si O O Si Si O O O O Si Si O Si Si O Si O Si O O O O Si O Si Si O O O Si O O O O O Si O O O O O O O Si O Si O Si O O Si Si Si Si O O O Hf O O Hf Hf O O O O O O O O O O O O Hf O O O Hf O Hf O O O O O O Hf O Hf O O Hf Hf Hf O O Hf O O O Hf Hf O O O O Hf O Hf Hf O Hf O Hf O Hf O O Hf Hf O O O Hf O O O Hf O O Zr Zr Pr O O O O O O Zr O Zr Pr O Pr O O O Pr O", "tags": "0110011100010000110011011111000110010011100000101001011000011110001100111112112222211121222111121121222111221121222211221121212211222112221112121111111111111111111111", "positions_angstrom": [[9.02, 7.674, 5.93], [9.003, 8.329, 11.8], [3.395, 7.584, 10.684], [6.569, 7.898, 8.54], [5.704, 0.952, 7.581], [2.09, 3.396, 11.383], [5.516, 6.097, 10.172], [2.708, 1.564, 9.708], [7.184, 9.766, 5.992], [5.627, 4.313, 5.364], [6.888, 3.154, 7.248], [0.885, 1.156, 14.301], [9.786, 10.264, 5.889], [10.114, 6.482, 6.268], [3.222, 9.884, 6.21], [6.782, 3.162, 5.62], [6.63, 5.084, 14.449], [0.904, 5.398, 12.309], [4.653, 4.762, 6.629], [9.652, 3.538, 5.904], [3.594, 5.356, 11.991], [0.827, 7.167, 10.43], [3.261, 10.345, 7.762], [5.991, 2.63, 9.64], [6.753, 3.731, 13.574], [2.116, 7.778, 9.654], [1.924, 9.435, 9.706], [10.435, 5.978, 11.147], [9.175, 4.836, 8.526], [6.327, 1.685, 5.13], [5.993, 0.391, 6.058], [6.851, 10.018, 9.944], [4.516, 6.532, 11.373], [0.166, 2.249, 5.763], [3.303, 5.57, 6.205], [5.945, 1.018, 17.025], [5.41, 5.811, 7.595], [2.508, 6.942, 6.622], [5.382, 7.087, 12.595], [6.995, 2.566, 10.951], [7.695, 8.864, 9.164], [2.224, 7.022, 8.214], [3.272, 8.268, 6.13], [9.987, 6.098, 7.86], [8.67, 9.215, 6.42], [1.891, 0.118, 5.589], [8.668, 8.192, 10.235], [4.352, 3.371, 7.466], [3.328, 1.16, 12.247], [10.084, 5.055, 5.458], [0.534, 0.724, 6.292], [9.873, 4.901, 10.054], [1.067, 7.062, 5.91], [4.159, 8.97, 14.386], [6.58, 3.8, 11.939], [8.748, 9.251, 8.042], [8.274, 3.358, 5.048], [9.363, 3.619, 7.488], [5.638, 2.512, 8.055], [0.903, 0.983, 11.534], [6.47, 10.125, 11.5], [5.492, 2.821, 14.113], [3.15, 8.628, 15.606], [4.597, 10.316, 5.49], [0.81, 0.624, 7.922], [6.348, 6.304, 8.795], [2.235, 1.83, 11.255], [2.283, 4.556, 12.48], [2.168, 0.381, 8.811], [7.698, 5.417, 8.79], [8.548, 2.291, 10.872], [3.493, 7.17, 16.23], [0.197, 7.582, 18.767], [4.712, 6.115, 18.505], [7.127, 8.77, 20.308], [1.866, 0.755, 23.519], [3.681, 7.807, 18.342], [10.142, 9.296, 12.337], [3.615, 7.154, 23.951], [3.615, 9.96, 23.891], [7.114, 9.962, 23.899], [7.117, 1.904, 23.949], [3.615, 4.711, 23.896], [6.977, 0.789, 19.683], [7.192, 3.528, 20.254], [7.103, 6.082, 19.75], [8.855, 4.758, 21.943], [4.13, 0.826, 19.111], [8.864, 7.479, 22.135], [8.864, 0.757, 23.521], [5.364, 10.006, 21.938], [5.723, 3.561, 18.088], [0.089, 3.488, 16.013], [5.373, 9.97, 19.86], [10.329, 8.856, 20.199], [1.866, 6.005, 23.524], [0.651, 8.799, 17.29], [9.122, 6.539, 18.076], [8.854, 10.006, 21.937], [5.108, 9.702, 12.192], [7.113, 4.713, 23.905], [5.364, 4.757, 21.942], [5.366, 0.756, 23.523], [8.29, 9.216, 17.948], [5.468, 4.701, 19.771], [3.613, 4.017, 20.259], [3.615, 1.902, 23.949], [0.116, 3.342, 22.423], [10.491, 2.621, 18.077], [1.74, 4.843, 19.832], [1.863, 4.753, 21.941], [0.043, 3.562, 20.206], [3.617, 8.591, 22.42], [1.866, 2.227, 22.132], [5.365, 7.478, 22.138], [1.863, 10.002, 21.936], [1.798, 2.659, 15.38], [8.87, 5.013, 19.845], [0.113, 9.961, 23.889], [0.116, 7.154, 23.949], [3.798, 8.63, 20.182], [9.639, 1.222, 19.23], [0.116, 8.59, 22.419], [6.962, 8.261, 15.678], [7.115, 3.347, 22.426], [8.734, 10.102, 19.83], [7.117, 7.155, 23.952], [3.616, 3.342, 22.423], [0.042, 6.07, 20.192], [7.245, 2.284, 18.401], [0.117, 1.902, 23.948], [8.864, 6.008, 23.526], [5.368, 2.229, 22.137], [5.552, 8.718, 18.192], [7.141, 7.381, 18.149], [5.366, 6.006, 23.527], [8.865, 2.23, 22.135], [0.114, 4.712, 23.894], [9.205, 10.205, 15.096], [3.955, 1.165, 17.2], [1.533, 3.856, 18.191], [1.865, 7.476, 22.134], [8.76, 3.824, 18.132], [7.115, 8.596, 22.423], [9.307, 6.75, 12.108], [3.308, 9.575, 16.942], [7.529, 10.299, 16.266], [0.499, 10.21, 15.932], [4.824, 4.937, 16.215], [1.723, 8.909, 14.826], [7.572, 9.094, 12.341], [3.453, 3.034, 16.572], [3.444, 1.02, 15.092], [6.856, 5.859, 16.908], [2.42, 4.0, 13.978], [6.056, 8.458, 13.942], [8.466, 1.54, 16.942], [4.815, 1.002, 13.711], [8.646, 4.839, 15.875], [6.511, 1.214, 11.888], [9.422, 1.296, 12.951], [1.278, 1.283, 17.017], [2.04, 6.697, 18.828], [6.44, 10.485, 14.427], [1.966, 9.583, 12.517], [8.211, 3.115, 13.979]]}, "structure_after_r2SCAN": {"cell_angstrom": [10.5, 10.5, 29.0], "elements": "O Si O O O O O O O O O O O Si Si Si O O Si Si O O O O Si Si O Si Si O Si O Si O O O O Si O Si Si O O O Si O O O O O Si O O O O O O O Si O Si O Si O O Si Si Si Si O O O Hf O O Hf Hf O O O O O O O O O O O O Hf O O O Hf O Hf O O O O O O Hf O Hf O O Hf Hf Hf O O Hf O O O Hf Hf O O O O Hf O Hf Hf O Hf O Hf O Hf O O Hf Hf O O O Hf O O O Hf O O Zr Zr Pr O O O O O O Zr O Zr Pr O Pr O O O Pr O", "tags": "0110011100010000110011011111000110010011100000101001011000011110001100111112112222211121222111121121222111221121222211221121212211222112221112121111111111111111111111", "positions_angstrom": [[9.02, 7.674, 5.93], [9.023, 8.42, 11.762], [3.457, 7.577, 10.592], [6.569, 7.898, 8.54], [5.704, 0.952, 7.581], [2.462, 3.645, 11.198], [5.417, 5.929, 10.068], [2.682, 1.66, 9.58], [7.184, 9.766, 5.992], [5.627, 4.313, 5.364], [6.888, 3.154, 7.248], [0.802, 0.948, 14.137], [9.786, 10.264, 5.889], [10.114, 6.482, 6.268], [3.222, 9.884, 6.21], [6.782, 3.162, 5.62], [6.456, 5.176, 14.288], [0.879, 5.328, 12.266], [4.653, 4.762, 6.629], [9.652, 3.538, 5.904], [3.607, 5.614, 12.271], [0.862, 7.181, 10.423], [3.261, 10.345, 7.762], [5.931, 2.588, 9.632], [6.585, 3.795, 13.485], [2.144, 7.803, 9.656], [1.944, 9.475, 9.741], [10.45, 6.024, 11.141], [9.175, 4.836, 8.526], [6.327, 1.685, 5.13], [5.993, 0.391, 6.058], [6.865, 10.039, 9.928], [4.551, 6.542, 11.299], [0.166, 2.249, 5.763], [3.303, 5.57, 6.205], [5.648, 0.767, 16.795], [5.41, 5.811, 7.595], [2.508, 6.942, 6.622], [5.686, 7.151, 12.224], [6.942, 2.596, 10.914], [7.691, 8.867, 9.162], [2.224, 7.022, 8.214], [3.272, 8.268, 6.13], [9.987, 6.098, 7.86], [8.67, 9.215, 6.42], [1.891, 0.118, 5.589], [8.634, 8.147, 10.222], [4.352, 3.371, 7.466], [3.395, 1.319, 12.062], [10.084, 5.055, 5.458], [0.534, 0.724, 6.292], [9.866, 4.942, 10.056], [1.067, 7.062, 5.91], [3.974, 8.336, 14.185], [6.395, 3.799, 11.863], [8.748, 9.251, 8.042], [8.274, 3.358, 5.048], [9.363, 3.619, 7.488], [5.638, 2.512, 8.055], [0.9, 1.413, 11.507], [6.471, 10.122, 11.485], [5.33, 2.914, 14.115], [2.85, 8.194, 15.327], [4.597, 10.316, 5.49], [0.81, 0.624, 7.922], [6.348, 6.304, 8.795], [2.308, 2.068, 11.117], [2.328, 4.629, 12.477], [2.168, 0.381, 8.811], [7.698, 5.417, 8.79], [8.504, 2.433, 10.793], [3.009, 6.749, 16.04], [-0.224, 7.263, 18.573], [4.229, 5.829, 18.331], [6.681, 8.437, 20.04], [1.388, 0.408, 23.272], [3.215, 7.497, 18.122], [10.123, 9.509, 12.13], [3.137, 6.807, 23.704], [3.137, 9.614, 23.645], [6.636, 9.616, 23.652], [6.639, 1.557, 23.703], [3.138, 4.364, 23.65], [6.62, 0.495, 19.443], [6.706, 3.196, 20.009], [6.662, 5.764, 19.573], [8.378, 4.411, 21.696], [3.795, 0.537, 18.806], [8.387, 7.132, 21.889], [8.387, 0.41, 23.275], [4.886, 9.659, 21.691], [5.28, 3.347, 17.826], [-0.332, 3.226, 15.729], [4.966, 9.66, 19.621], [9.877, 8.492, 20.003], [1.388, 5.659, 23.277], [0.305, 8.419, 17.05], [8.697, 6.243, 17.86], [8.377, 9.66, 21.691], [5.062, 9.764, 12.134], [6.636, 4.366, 23.658], [4.887, 4.41, 21.696], [4.889, 0.409, 23.276], [7.971, 8.924, 17.804], [4.988, 4.413, 19.539], [3.144, 3.676, 20.005], [3.138, 1.555, 23.702], [-0.361, 2.995, 22.177], [10.038, 2.257, 17.913], [1.292, 4.495, 19.563], [1.385, 4.406, 21.694], [-0.415, 3.228, 19.926], [3.14, 8.244, 22.174], [1.389, 1.88, 21.885], [4.888, 7.132, 21.891], [1.385, 9.655, 21.69], [1.425, 2.537, 15.288], [8.411, 4.703, 19.63], [-0.364, 9.614, 23.642], [-0.361, 6.807, 23.702], [3.358, 8.352, 19.93], [9.634, 0.732, 19.102], [-0.362, 8.244, 22.173], [6.896, 8.077, 15.491], [6.638, 3.0, 22.18], [8.373, 9.854, 19.625], [6.639, 6.808, 23.705], [3.139, 2.996, 22.176], [-0.407, 5.73, 19.959], [6.736, 2.043, 18.177], [-0.36, 1.555, 23.702], [8.386, 5.661, 23.28], [4.89, 1.882, 21.891], [5.107, 8.43, 17.933], [6.729, 7.165, 18.062], [4.889, 5.66, 23.281], [8.388, 1.884, 21.889], [-0.363, 4.365, 23.648], [9.046, 10.107, 14.988], [3.624, 0.788, 16.891], [1.08, 3.566, 17.868], [1.388, 7.129, 21.887], [8.315, 3.531, 17.917], [6.637, 8.249, 22.177], [9.395, 6.867, 12.132], [2.918, 9.217, 16.628], [7.345, 10.068, 16.124], [0.339, 9.898, 15.77], [4.474, 4.699, 15.977], [1.469, 8.62, 14.534], [7.594, 9.166, 12.318], [3.18, 2.662, 16.312], [3.366, 0.543, 14.722], [6.397, 5.684, 16.796], [2.296, 3.885, 13.911], [5.93, 8.333, 13.812], [8.212, 1.246, 16.973], [4.81, 1.066, 13.561], [8.338, 4.838, 15.819], [6.594, 1.217, 11.885], [9.341, 1.386, 12.815], [1.033, 1.025, 16.796], [1.605, 6.374, 18.647], [6.244, 10.344, 14.348], [1.941, 9.923, 12.586], [8.007, 3.12, 13.88]]}, "notes_on_the_results": {"known_limit": "Where our DFT code holds a lanthanide's 4f shell in the core, it uses pslibrary's PAW files with an added f projector. That projector was set by agreement with VASP, so a repeat in VASP isn't wholly independent. "}, "run_times": ["melt and quench of 2 cells with the learned potential PET-MAD, 64 runs (166 atoms): 2,256 to 5,454 s each on 4 vCPUs (AMD EPYC, Intel Xeon).", "r²SCAN relaxation in our DFT code, 128 runs (166 atoms): 138 to 1,035 s each on 16 vCPUs (AMD EPYC, Intel Xeon).", "HSE06 single point in our DFT code, 4 runs (166 atoms): 427 to 1,024 s each on 16 vCPUs (AMD EPYC, Intel Xeon)."]}